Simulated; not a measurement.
{"material": "P4₂/mnm MgF₂(101) on Im-3m Fe(110)", "what": "A dielectric film's permittivity, and the inverse capacitance of its ideal interface, calculated in r²SCAN+rVV10", "check_against_measurements": "The interface capacitance from this method failed its check against measurements, so it is only an ideal, abrupt interface's and shouldn't be taken for a real device's. On six measured capacitors it did worse than guessing, being about 60 m²/F too low for two of amorphous Al₂O₃, for which sapphire stood in, and from 7 too low to 9 too high for the others. The permittivities were far better than guessing, but also missed the bars that were set beforehand: the static one through a few crystals with soft modes, and the electronic one narrowly.", "cell": {"method": "Both lattices are from r²SCAN+rVV10 in VASP, and the electrode is strained to fit the film. This is the pair's smallest fit, whose faces needn't be those that would grow. The learned potential PET-MAD, with D3's dispersion, relaxed 32 placings and chose the endings and how the two lie. The potential has no spin, so it held the electrode rigid, with stand-ins for any Fe or Co. r²SCAN+rVV10 in our DFT code then relaxed the stack to 0.01 eV/Å, within any symmetry that it nearly had, and with the electrode's last 3 Å held where that potential left it. In DFT the electrode started as a ferromagnet. It wasn't searched for unstable modes, and nothing tests whether the two would react.", "film": {"bulk_lattice_lengths_A": [4.586, 4.586, 3.027], "atoms": 108, "thickness_between_outer_atoms_A": 21.8, "plane_at_the_interface_before_relaxing": "4 F"}, "electrode": {"bulk_lattice_lengths_A": [2.855, 2.855, 2.855], "atoms": 45, "thickness_between_outer_atoms_A": 8.3, "plane_at_the_interface_before_relaxing": "9 Fe", "strain_in_the_plane": "+1.2% and −4.0%"}, "shortest_distance_across": "2.09 Å, from the electrode's Fe to the film's F"}, "definitions": "The permittivity is along the film's normal. For a film of thickness t, 1/C per area is t/(ε ε₀) plus this one interface's inverse capacitance, and a capacitor's other interface adds its own. t counts from where the film would begin if all its atoms had the density of its middle, and each Å by which that plane is moved into the film adds 11.29/ε m²/F. A negative value only means that the film acts thinner than t. The added oxide thickness is the same quantity in Å of SiO₂. The electrode's imperfect screening is included. A small part of that, the Fermi level's rise within its bands, was worked out from its levels outside the program. Here t counts from 1.44 Å above the electrode's highest atom. Our DFT code's own output counts t from the input's dielectric_boundary, midway between the two sides, and lacks that small part, so it prints another value.", "with_relaxed_ions": {"method": "r²SCAN+rVV10, on 6×3 k-points with 0.15 eV of Gaussian smearing. A charged sheet over the film draws in 3×10¹² electrons per cm², and the values come from a straight line through the potential's change in the film. The ions relax in its field, at 0 K, with the film free along its normal and in shear but clamped in its plane. Constant forces cancel those that the first relaxation left.", "program": "Our DFT code (PAW, 500 eV)", "known_error": "The permittivity was a median of 4% from measurements at room temperature, on 39 crystals, but four of the five measured above 30 came out 18 to 110% too high. The inverse capacitance failed its check, and in trials on about 40 stacks a thicker film, a tighter relaxation or an electrode's finer k-mesh moved it by up to 0.8 m²/F, but for one that then fell into another structure.", "moment_of_the_cell_bohr_magnetons": 121.5, "errors_from_the_lines_bend_and_any_leak_alone": {"permittivity": 0.009, "inverse_capacitance_m2_per_F": 0.05}, "static_permittivity": 4.8, "inverse_interface_capacitance_m2_per_F": -2.3, "added_oxide_thickness_A": -0.8}, "with_frozen_ions": {"method": "r²SCAN+rVV10, on 6×3 k-points with 0.15 eV of Gaussian smearing. A charged sheet over the film draws in 3×10¹² electrons per cm², and the values come from a straight line through the potential's change in the film. The ions are frozen.", "program": "Our DFT code (PAW, 500 eV)", "known_error": "The permittivity was 5% too high on average, against 36 measured crystals. This inverse capacitance wasn't compared with measurements. A k-mesh twice as fine moved it by up to 0.3 m²/F on ten electrodes. VASP repeated it within 0.5 on five of the six stacks that had a value in both codes.", "moment_of_the_cell_bohr_magnetons": 121.5, "errors_from_the_lines_bend_and_any_leak_alone": {"permittivity": 0.0005, "inverse_capacitance_m2_per_F": 0.02}, "electronic_permittivity": 1.98, "inverse_interface_capacitance_m2_per_F": -0.2, "added_oxide_thickness_A": -0.1}, "bulk_crystal": {"method": "The dielectric response of the film's bulk crystal in r²SCAN+rVV10, along the film's normal, at 0 K and in a fixed cell", "program": "our DFT code", "known_error": "Against measurements, the electronic value was 5% too high on average (41 crystals). The static one was a median of 5% off (43), but up to 60% too high where a mode is soft, and over three times too high in rutile.", "pressure_at_this_lattice_GPa": 1.2, "static_permittivity": 4.72, "electronic_permittivity": 1.98}, "structure": {"about": "As relaxed above. The first 108 atoms are the film's.", "cell_in_the_plane_A": [[4.586, 0.0], [0.0, 10.99]], "symbols": "F F Mg Mg F F F F Mg Mg F F F F Mg Mg F F F F Mg Mg F F F F Mg Mg F F F F Mg Mg F F F F Mg Mg F F F F Mg Mg F F F F Mg Mg F F F F Mg Mg F F F F Mg Mg F F F F Mg Mg F F F F Mg Mg F F F F Mg Mg F F F F Mg Mg F F F F Mg Mg F F F F Mg Mg F F F F Mg Mg F F Fe Fe Fe Fe Fe Fe Fe Fe Fe Fe Fe Fe Fe Fe Fe Fe Fe Fe Fe Fe Fe Fe Fe Fe Fe Fe Fe Fe Fe Fe Fe Fe Fe Fe Fe Fe Fe Fe Fe Fe Fe Fe Fe Fe Fe", "positions_A": "1.58 1.04 38.10; 1.09 3.79 38.10; 0.32 2.25 37.33; 2.35 5.00 37.33; 3.38 3.36 36.66; 3.89 0.61 36.66; 1.59 4.87 35.53; 1.08 2.12 35.53; 4.75 0.52 34.83; 2.51 3.27 34.83; 3.37 1.66 34.06; 3.89 4.41 34.06; 1.61 3.21 33.04; 1.07 0.46 33.04; 0.20 4.35 32.28; 2.48 1.60 32.28; 3.38 0.00 31.52; 3.89 2.75 31.52; 1.59 1.53 30.51; 1.09 4.28 30.51; 0.19 2.68 29.74; 2.49 -0.07 29.74; 3.39 3.84 28.97; 3.88 1.09 28.97; 1.59 -0.14 27.97; 1.10 2.61 27.97; 0.20 1.02 27.20; 2.49 3.76 27.20; 3.39 2.17 26.43; 3.88 4.92 26.43; 1.59 3.69 25.43; 1.10 0.94 25.43; 0.20 4.84 24.66; 2.49 2.10 24.66; 3.39 0.50 23.89; 3.88 3.25 23.89; 1.59 2.02 22.88; 1.10 4.77 22.88; 0.20 3.18 22.12; 2.49 0.43 22.12; 3.39 4.33 21.35; 3.89 1.58 21.36; 1.61 0.36 20.34; 1.09 3.11 20.34; 0.19 1.50 19.58; 2.50 4.26 19.58; 3.36 2.64 18.84; 3.92 -0.11 18.82; 1.60 4.20 17.79; 1.08 1.44 17.79; 4.80 -0.18 17.03; 2.47 2.57 17.06; 3.42 1.02 16.38; 3.86 3.75 16.40; 1.58 6.54 38.10; 1.09 9.29 38.10; 0.32 7.75 37.33; 2.35 10.49 37.33; 3.38 8.85 36.66; 3.89 6.10 36.66; 1.59 10.37 35.53; 1.08 7.62 35.53; 4.75 6.01 34.83; 2.51 8.76 34.83; 3.37 7.16 34.06; 3.89 9.90 34.06; 1.61 8.71 33.04; 1.07 5.96 33.04; 0.20 9.85 32.28; 2.48 7.10 32.28; 3.38 5.50 31.52; 3.89 8.25 31.52; 1.59 7.02 30.51; 1.09 9.77 30.51; 0.19 8.18 29.74; 2.49 5.43 29.74; 3.39 9.33 28.97; 3.88 6.58 28.97; 1.59 5.36 27.97; 1.10 8.10 27.97; 0.20 6.51 27.20; 2.49 9.26 27.20; 3.39 7.67 26.43; 3.88 10.41 26.43; 1.59 9.18 25.43; 1.10 6.44 25.43; 0.20 10.34 24.66; 2.49 7.59 24.66; 3.39 6.00 23.89; 3.88 8.75 23.89; 1.59 7.52 22.88; 1.10 10.27 22.88; 0.20 8.67 22.11; 2.49 5.93 22.12; 3.39 9.82 21.35; 3.89 7.08 21.35; 1.60 5.86 20.34; 1.10 8.60 20.34; 4.79 7.01 19.57; 2.50 9.75 19.57; 3.38 8.14 18.81; 3.90 5.41 18.81; 1.62 9.69 17.78; 1.11 6.94 17.79; 0.21 5.33 17.03; 2.50 8.07 17.01; 3.43 6.52 16.28; 3.91 9.24 16.32; 0.13 8.63 6.00; 1.40 9.24 8.05; 0.13 8.63 10.09; 1.39 9.24 12.12; 0.17 8.71 14.28; 0.64 0.08 6.00; 1.91 0.69 8.05; 0.63 0.08 10.08; 1.93 0.71 12.09; 0.66 0.13 13.99; 2.68 9.85 6.00; 3.95 10.46 8.05; 2.67 9.85 10.08; 3.93 10.45 12.11; 2.62 9.82 14.19; 1.15 2.53 6.00; 2.42 3.14 8.05; 1.15 2.53 10.09; 2.44 3.15 12.14; 1.16 2.54 14.07; 3.19 1.30 6.00; 4.46 1.91 8.05; 3.19 1.31 10.08; 4.45 1.91 12.13; 3.15 1.27 14.29; 1.66 4.97 6.00; 2.93 5.58 8.05; 1.66 4.97 10.09; 2.93 5.59 12.13; 1.62 4.94 14.09; 3.70 3.75 6.00; 0.39 4.36 8.05; 3.70 3.75 10.10; 0.37 4.35 12.13; 3.71 3.75 14.32; 2.17 7.41 6.00; 3.44 8.02 8.05; 2.17 7.41 10.09; 3.45 8.04 12.15; 2.10 7.38 14.07; 4.21 6.19 6.00; 0.89 6.80 8.05; 4.20 6.18 10.09; 0.88 6.80 12.10; 4.24 6.25 14.18"}, "run_times": ["structure search with the learned potential PET-MAD and D3 (153 atoms): 205 s on 16 vCPUs (AMD EPYC).", "r²SCAN+rVV10 relaxation of the stack in our DFT code (153 atoms): 905 s on 32 vCPUs (AMD EPYC).", "r²SCAN+rVV10 gating of the stack with frozen ions in our DFT code (153 atoms): 1,263 s on 32 vCPUs (AMD EPYC).", "r²SCAN+rVV10 gating of the stack with relaxed ions in our DFT code (153 atoms): 4,299 s on 60 vCPUs (Intel Xeon).", "r²SCAN+rVV10 dielectric response of the bulk crystal in our DFT code (6 atoms): 23 s on 16 vCPUs (AMD EPYC)."]}